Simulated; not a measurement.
{"series": "Capture at the levels of Zn_B in cubic BN", "what_changes": "the charge", "about": "These values are gathered from the members' own records, and the series may have further members that aren't given here. A pair of members is compared in the methods that have both. The methods disagree on it if two put it in opposite orders, each by more than any stated margin, and it's otherwise too close to tell if one is within that margin. Signs are counted likewise. A percentage is null where the mean size is within the margin. Agreement between methods doesn't show that they're right.", "quantities": [{"quantity": "the level above the valence band, in eV", "methods_and_checks": ["DFT, in supercells of 120 to 224 sites, with the screened hybrid HSE06, r²SCAN with 1/ε∞ of exact exchange (DD-r²SCAN), the middle-range hybrid HISS and plain r²SCAN. Each has its own band edges and its own curves, along the line between the two charges' minima. A small v is a vacancy. HSE06's levels passed their lab check, missing 55 measured ones, mostly in Si, Ge and GaN, by 0.13 eV on average (10% of the gap), while HISS's and r²SCAN's failed it. HSE06's differences within a host missed by 0.14 eV, nearly their own mean size, its only three in oxides were about 0.4 eV too shallow, and no gate oxide or silicon nitride was checked."], "members": [{"member": "(+1/0)", "note": "It's outside the gap in r²SCAN.", "HSE06": 0.15, "DD-r²SCAN": 0.45, "HISS": 0.25, "r²SCAN": -0.02}, {"member": "(0/-1)", "HSE06": 0.86, "DD-r²SCAN": 1.19, "HISS": 1.06, "r²SCAN": 0.61}], "agreement": {"margin": 0.03, "all methods": {"on_each_member's_sign": {"disagree": 0}, "on_each_pair's_order": {"disagree": 0}}, "DD-r²SCAN against HSE06": {"on_each_member's_sign": {"agree": 2, "disagree": 0}, "on_each_pair's_order": {"disagree": 0}, "mean_difference": 0.315, "mean_absolute_difference_as_percent_of_the_mean_size": 62.4, "mean_absolute_difference_in_changes_between_members_as_percent_of_their_mean_size": 4.2}, "HISS against HSE06": {"on_each_member's_sign": {"agree": 2, "disagree": 0}, "on_each_pair's_order": {"disagree": 0}, "mean_difference": 0.15, "mean_absolute_difference_as_percent_of_the_mean_size": 29.7, "mean_absolute_difference_in_changes_between_members_as_percent_of_their_mean_size": 14.1}, "r²SCAN against HSE06": {"on_each_member's_sign": {"disagree": 0}, "on_each_pair's_order": {"disagree": 0}, "mean_difference": -0.21, "mean_absolute_difference_as_percent_of_the_mean_size": 41.6, "mean_absolute_difference_in_changes_between_members_as_percent_of_their_mean_size": 11.3}}}, {"quantity": "the mean of the two charges' relaxation energies, in eV", "methods_and_checks": ["DFT, in supercells of 120 to 224 sites, with the screened hybrid HSE06, r²SCAN with 1/ε∞ of exact exchange (DD-r²SCAN), the middle-range hybrid HISS and plain r²SCAN. Each has its own band edges and its own curves, along the line between the two charges' minima. A small v is a vacancy. These missed their lab check: 20 in HSE06, mostly in GaN, were too large by 0.17 eV on average (53% of their mean), as an offset and not a factor, though changes within a host were good to 28%."], "members": [{"member": "(+1/0)", "HSE06": 0.32, "DD-r²SCAN": 0.37, "HISS": 0.43, "r²SCAN": 0.23}, {"member": "(0/-1)", "HSE06": 0.37, "DD-r²SCAN": 0.42, "HISS": 0.48, "r²SCAN": 0.28}], "agreement": {"margin": 0.03, "all methods": {"on_each_member's_sign": {"agree": 2, "disagree": 0}, "on_each_pair's_order": {"disagree": 0}}, "DD-r²SCAN against HSE06": {"on_each_member's_sign": {"agree": 2, "disagree": 0}, "on_each_pair's_order": {"disagree": 0}, "mean_difference": 0.05, "mean_absolute_difference_as_percent_of_the_mean_size": 14.5, "mean_absolute_difference_in_changes_between_members_as_percent_of_their_mean_size": 0.0}, "HISS against HSE06": {"on_each_member's_sign": {"agree": 2, "disagree": 0}, "on_each_pair's_order": {"disagree": 0}, "mean_difference": 0.11, "mean_absolute_difference_as_percent_of_the_mean_size": 31.9, "mean_absolute_difference_in_changes_between_members_as_percent_of_their_mean_size": 0.0}, "r²SCAN against HSE06": {"on_each_member's_sign": {"agree": 2, "disagree": 0}, "on_each_pair's_order": {"disagree": 0}, "mean_difference": -0.09, "mean_absolute_difference_as_percent_of_the_mean_size": 26.1, "mean_absolute_difference_in_changes_between_members_as_percent_of_their_mean_size": 0.0}}}, {"quantity": "the classical barrier to capturing a hole, in eV, where the level is in the gap and the curves give one under 2.5", "methods_and_checks": ["DFT, in supercells of 120 to 224 sites, with the screened hybrid HSE06, r²SCAN with 1/ε∞ of exact exchange (DD-r²SCAN), the middle-range hybrid HISS and plain r²SCAN. Each has its own band edges and its own curves, along the line between the two charges' minima. A small v is a vacancy. These missed their lab check: half of 16 in HSE06 were 0.12 to 2.3 eV where the measured activation energy is under 0.09, so a high one doesn't show that the real capture is slow."], "members": [{"member": "(+1/0)", "note": "DD-r²SCAN's rests on an extended curve.", "HSE06": 0.02, "DD-r²SCAN": 0.01, "HISS": 0.01}, {"member": "(0/-1)", "note": "HSE06's, DD-r²SCAN's, HISS's and r²SCAN's rest on an extended curve."}]}]}